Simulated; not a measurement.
{"material": "amorphous Ti₅₃Ta₄₇", "family": "amorphous metals", "design": {"base": "Ti", "second": "Ta", "second_percent": 47, "third": null, "third_percent": 0, "fourth": null, "fourth_percent": 0}, "nominal_atomic_percent": {"Ta": 47.0, "Ti": 53.0}, "method": "One cell of this glass, which learned potentials quenched from the melt and DFT then relaxed. One cell's values scatter about the glass's. So fast a quench leaves more disorder than a real glass has, and the composition may really crystallise or unmix. VASP then calculated the cells in r²SCAN at one k-point, without spin. A cell counts as relaxed if no force is over 0.15 eV/Å. For the moduli, our DFT code relaxed the atoms of this cell further, to a tolerance of 0.01 eV/Å, in r²SCAN at one k-point, at VASP's volume and with spin treated as in VASP. No atom moved by more than 0.03 Å. Our DFT code then relaxed the atoms again under each of six strains, at ±1%. A cell gives no moduli if an atom then moves by over 0.15 Å. One k-point is coarse for a metal, so a finer mesh could move the moduli either way. The moduli are Voigt's averages, an upper bound. Neighbours are counted within the mean of their solid-angle shells, and their means are over the atoms. The mean bond length averages each kind of bond's median. The formation energy is from the elements' crystals and molecules, whose runs had their own cutoff and k-meshes, with no correction.", "check_against_measurements": {"summary": "Against measurements on amorphous metals, this method's mean error, and its root-mean-square error in a change, were: density 3% high and 9% (31 cases); Young's modulus 9% low and 17% (58 cases, and 2 with no value). Over amorphous materials of all sorts, they were 1% high and 2% for 50 bond lengths, and 1% high and 13% for 53 coordination numbers. No formation energy or thermal conductivity was compared. Magnetisations were compared almost only for alloys rich in Fe, Co and Ni. The spins start parallel, so a dilute alloy can keep a moment here and really be no ferromagnet, as Co₄₅Y₅₅ did, with 0.12 T. Moduli for which DFT relaxed the atoms under strain, as here, weren't compared with measurements. In those that were, a learned potential proposed how the atoms shift, which relaxes them less fully, and so gives stiffer values. So this record's method is probably further below measured moduli, on average, than that comparison shows.", "properties": {"density": {"bar": "missed, with an error in a change of 9%, against a bar of 5.5% and 80% for predicting no change", "least_change_taken_as_resolved": "10%"}, "Young's modulus": {"bar": "unchecked", "least_change_taken_as_resolved": "22%"}}}, "atoms_in_the_cell": {"Ta": 46, "Ti": 52}, "density_g_per_cm3": 10.281, "youngs_modulus_gpa": 71.733, "mean_coordination": 12.49, "mean_bond_length_angstrom": 2.957, "formation_energy_ev_per_atom": 0.154, "bulk_modulus_gpa": 139.405, "shear_modulus_gpa": 25.361, "failures": [], "structure_from_the_learned_potential": {"cubic_cell_side_angstrom": 12.075, "positions_angstrom": {"Ta": [[4.461, 1.224, 10.221], [2.807, 5.198, 9.358], [8.331, 5.818, 3.571], [3.913, 7.808, 2.903], [1.702, 8.499, 4.797], [6.733, 6.448, 10.984], [10.266, 11.27, 3.021], [8.997, 1.448, 4.574], [7.088, 5.947, 6.198], [6.539, 1.925, 0.254], [5.596, 10.292, 3.469], [11.745, 7.852, 7.196], [6.122, 9.079, 9.903], [2.547, 7.484, 7.437], [9.629, 8.21, 2.574], [1.145, 11.317, 4.111], [4.686, 7.695, 5.693], [8.143, 3.76, 11.311], [6.483, 0.527, 5.816], [9.728, 3.028, 9.04], [7.464, 4.808, 8.707], [1.97, 2.734, 10.469], [11.499, 6.566, 4.6], [8.434, 3.33, 2.265], [0.75, 10.31, 11.534], [8.386, 10.598, 4.786], [2.374, 0.622, 0.101], [4.21, 0.504, 4.167], [5.129, 9.07, 0.626], [5.154, 2.651, 2.646], [2.299, 1.735, 2.826], [10.976, 5.093, 2.14], [7.746, 10.278, 1.765], [6.97, 8.104, 4.164], [0.986, 5.172, 6.776], [11.249, 11.217, 9.087], [11.386, 7.518, 0.249], [5.273, 4.011, 10.308], [10.635, 8.654, 9.868], [11.044, 0.01, 5.839], [0.063, 4.217, 9.183], [3.981, 9.772, 8.133], [3.745, 10.537, 10.949], [9.526, 1.161, 1.157], [1.969, 12.063, 9.328], [9.73, 9.838, 7.248]], "Ti": [[6.793, 7.387, 1.648], [9.199, 7.742, 5.649], [7.088, 1.918, 9.371], [6.713, 11.441, 11.365], [1.239, 5.275, 11.89], [8.437, 8.506, 11.74], [5.415, 6.848, 8.448], [10.819, 3.492, 11.748], [8.239, 3.09, 6.744], [5.452, 2.763, 7.512], [0.866, 3.002, 1.167], [9.921, 5.822, 10.281], [3.749, 3.121, 0.359], [1.422, 9.28, 9.227], [3.667, 3.158, 5.051], [0.067, 1.546, 8.243], [8.88, 0.42, 7.545], [9.944, 4.148, 4.686], [0.172, 0.076, 1.521], [2.231, 8.099, 0.366], [9.121, 0.858, 10.606], [0.289, 9.337, 2.209], [4.158, 6.165, 0.254], [1.131, 10.566, 6.855], [0.841, 4.026, 4.065], [3.709, 10.315, 5.438], [1.479, 1.449, 5.62], [10.192, 10.57, 0.113], [7.102, 0.628, 2.884], [4.315, 5.161, 6.814], [11.401, 1.932, 3.389], [6.067, 11.594, 8.578], [8.505, 10.412, 9.58], [8.235, 7.561, 8.549], [6.732, 3.255, 4.702], [6.759, 9.442, 6.821], [11.131, 2.855, 6.347], [3.078, 4.633, 2.428], [0.633, 6.821, 9.717], [8.84, 5.963, 0.772], [3.779, 0.514, 7.111], [5.367, 5.554, 3.92], [11.852, 0.961, 11.036], [2.678, 6.003, 4.768], [2.57, 2.94, 7.764], [3.606, 7.808, 10.177], [11.211, 9.411, 4.851], [6.193, 4.675, 1.145], [2.889, 10.478, 2.074], [10.016, 5.454, 7.384], [4.862, 0.027, 1.265], [1.177, 6.645, 2.408]]}}, "structure_relaxed_by_dft": {"cubic_cell_side_angstrom": 12.043, "positions_angstrom": {"Ta": [[4.477, 1.302, 10.166], [3.054, 5.115, 9.645], [8.278, 5.899, 3.586], [3.891, 7.817, 2.941], [1.772, 8.389, 5.089], [6.776, 6.457, 10.929], [10.228, 11.275, 3.031], [8.972, 1.463, 4.534], [7.107, 5.938, 6.198], [6.66, 1.922, 0.262], [5.601, 10.296, 3.255], [11.601, 7.585, 7.274], [6.005, 9.058, 9.733], [2.499, 6.97, 7.597], [9.509, 8.409, 2.658], [1.321, 11.177, 4.269], [4.652, 7.602, 5.806], [8.269, 3.783, 11.387], [6.418, 0.554, 5.763], [9.751, 2.976, 9.071], [7.471, 4.734, 8.689], [1.885, 2.68, 10.383], [11.39, 6.657, 4.407], [8.318, 3.394, 2.319], [0.836, 10.181, 11.604], [8.333, 10.626, 4.796], [2.444, 0.663, 0.054], [4.175, 0.477, 4.117], [5.093, 9.123, 0.544], [5.2, 2.629, 2.606], [2.4, 1.785, 2.755], [10.828, 4.837, 2.007], [7.724, 10.45, 1.611], [6.868, 8.145, 4.191], [0.735, 5.091, 6.449], [11.138, 11.191, 9.128], [11.351, 7.579, 0.44], [5.487, 3.943, 10.383], [10.502, 8.588, 9.975], [11.023, 0.037, 5.812], [0.196, 4.35, 9.007], [3.751, 9.574, 7.975], [3.655, 10.505, 10.873], [9.696, 1.309, 1.231], [1.992, 11.934, 9.249], [9.827, 9.773, 7.289]], "Ti": [[6.765, 7.491, 1.622], [9.126, 7.816, 5.659], [7.156, 1.704, 9.423], [6.53, 11.433, 11.164], [1.25, 5.239, 11.918], [8.279, 8.681, 11.641], [5.332, 6.667, 8.537], [10.944, 3.445, 11.518], [8.209, 2.989, 6.72], [5.425, 2.61, 7.612], [0.829, 2.942, 1.138], [9.964, 5.795, 10.241], [3.754, 3.25, 0.327], [1.184, 9.183, 9.033], [3.67, 3.067, 5.049], [0.108, 1.541, 8.311], [8.808, 0.343, 7.512], [9.92, 4.21, 4.658], [0.383, 12.013, 1.713], [2.197, 7.982, 0.405], [9.128, 0.743, 10.722], [0.344, 9.246, 2.357], [4.229, 6.257, 0.166], [1.169, 10.659, 6.831], [0.782, 4.086, 3.854], [4.038, 10.299, 5.464], [1.355, 1.647, 5.47], [10.239, 10.52, 0.213], [7.14, 0.677, 2.868], [4.501, 5.024, 6.681], [11.388, 2.011, 3.374], [5.657, 11.572, 8.375], [8.28, 10.382, 9.35], [8.196, 7.507, 8.504], [6.639, 3.265, 4.785], [6.782, 9.395, 6.856], [11.026, 2.794, 6.325], [3.151, 4.768, 2.273], [0.648, 6.89, 9.916], [8.875, 6.133, 0.785], [3.524, 0.619, 6.956], [5.412, 5.535, 3.901], [11.846, 0.771, 11.143], [2.734, 5.886, 4.711], [2.527, 3.138, 7.63], [3.445, 7.872, 10.131], [11.225, 9.435, 4.891], [6.187, 4.77, 1.149], [2.857, 10.434, 2.055], [9.873, 5.37, 7.327], [4.849, 0.118, 1.221], [1.227, 6.587, 2.429]]}}, "run_times": ["tight r²SCAN relaxation in our DFT code, 4 runs (98 to 102 atoms): 40 to 134 s each on 16 vCPUs (AMD EPYC, Intel Xeon).", "r²SCAN relaxations in our DFT code at a strain of each sign, 15 runs (98 to 102 atoms): 83 to 334 s each on 16 vCPUs (AMD EPYC, Intel Xeon)."]}